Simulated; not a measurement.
{"formula": "Ag3PdBr8", "space_group": "R-3m", "property": "relaxed structure and formation energy", "method": {"name": "r²SCAN+rVV10", "program": "dft", "known_error": "On layered crystals in our tests, it missed measured formation enthalpies by 0.08 eV per atom and volumes by 1.9% on average. Its competing phases and elements may have used any of our builds. Put on one zero, their energies agreed within 0.13 meV per atom in nine of ten, but about one magnetic run in fifty ended in another state."}, "notes": ["The hull is built from a list of measured and predicted phases of these elements, in the same method. Most of those were relaxed by a learned potential and then loosely by DFT, which in a few left the potential's cell as it was.", "In our tests the cohesive energies of 22 transition metals missed by 0.4 eV per atom on average, and a compound carries its elements' errors in proportion.", "The states at the Fermi level are averaged over about 0.1 eV.", "A label such as Br1 counts that element's sites, in the structure's order.", "The formation energy is relative to fcc Ag, fcc Pd (ferromagnetic in r²SCAN+rVV10, unlike the real metal; the moments lower that metal by about 10 meV per Pd atom) and solid Br₂.", "Our list of phases has no other structure of this formula, so none was compared.", "Without a U, r²SCAN+rVV10 can turn an insulating oxide or halide with moments into a metal.", "r²SCAN+rVV10 can give a metal moments that are too large, or that the real one lacks, and can choose the wrong order."], "caution": "Some of these results are doubtful; see the notes after them.", "structure": {"cell": {"a": 7.946, "c": 17.675}, "sites": [["Ag", "9d", 0.5, 0, 0.5], ["Pd", "3b", 0, 0, 0.5], ["Br", "6c", 0, 0, 0.2427], ["Br", "18h", 0.147, 0.853, 0.5849]], "relaxed_in": "r²SCAN+rVV10", "before_relaxation": {"source": "a calculated one from the Alexandria database", "space_group": "C2/m", "cell": {"a": 14.12, "b": 8.221, "c": 7.864, "beta": 123}, "sites": [["Ag", "2a", 0, 0, 0], ["Ag", "4f", 0.25, 0.25, 0.5], ["Pd", "2b", 0, 0.5, 0], ["Br", "4i", 0.2262, 0, 0.2597], ["Br", "4i", 0.2881, 0, 0.8015], ["Br", "8j", 0.0001, 0.2863, 0.7716]]}}, "values": {"formation_energy_eV_per_atom": -0.316, "energy_above_hull_meV_per_atom": 43, "cohesive_energy_eV_per_atom": 2.47, "band_gap_eV": 0.0, "states_at_fermi_level_per_eV_per_atom": 0.83, "unenhanced_sommerfeld_coefficient_mJ_per_K2_per_mol_of_atoms": 1.96, "density_g_per_cm3": 5.51, "volume_Å3_per_atom": 26.85, "magnetic_order": "ferromagnetic", "kind_of_order_is_decided_in_this_method": false, "net_moment_μB_per_formula_unit": 1.66, "dimensions_of_bonding": 2, "is_polar": false, "nearest_neighbours_Å": {"Pd–Br": 2.52, "Ag–Br": 2.66}, "neighbours": {"Ag": "6 Br (2 at 2.66 and 4 at 2.87 Å) [AgBr₆ octahedron, angles 78 to 102°]", "Pd": "6 Br at 2.52 Å [PdBr₆ octahedron]", "Br1": "3 Ag at 2.66 Å", "Br2": "1 Pd at 2.52 Å and 2 Ag at 2.87 Å"}, "shortest_distances_of_other_pairs_Å": {"Ag–Ag": 3.97, "Ag–Pd": 3.97}, "lowest_mixture_of_other_formulas": [{"formula": "Ag2PdBr6", "space_group": "R-3", "share_of_atoms": 0.75, "formation_energy_eV_per_atom": -0.377, "structure_is_from": "our own calculations"}, {"formula": "Ag3Br4", "space_group": "C2/m", "share_of_atoms": 0.194, "formation_energy_eV_per_atom": -0.397, "structure_is_by_analogy": true}, {"formula": "Br2", "share_of_atoms": 0.056}], "energy_above_that_mixture_meV_per_atom": 43}, "notes_on_the_results": {"notes": ["DFT reaches this structure both by itself and after a learned potential has taken the relaxation's first steps. No distortion of lower symmetry was looked for, except any that an order of spins or orbitals brings, so the crystal may be unstable against one.", "The crystal's relaxation began in space group C2/m with 12 atoms in the primitive cell, and ended within 0.03 Å of the higher symmetry of space group R-3m.", "Through its 6 Br, Ag shares edges with 4 Ag and 2 Pd. Through its 6 Br, Pd shares edges with 6 Ag.", "The strongest bonds, judged by their lengths, form layers, and the shortest contact between those is Br–Br at 3.66 Å.", "The magnetic order is undecided, since a rougher run with opposed spins, which are slight within the atomic spheres, ended near or below parallel spins and wasn't followed up."]}, "run_times": {"relaxation_and_ground_state": ["The learned potential PET-MAD, first guess at the structure, which DFT may not use (12 atoms): 16 s on 4 vCPUs (AMD EPYC).", "r²SCAN+rVV10 single point, 3 runs (12 atoms): from 21 s (3×3×3 k-mesh, spin-polarised) to 23 s (96 k-points, light settings) on 4 vCPUs (Intel Xeon), summing to 67 s.", "r²SCAN+rVV10 single point, 13 runs (spin-polarised, light settings): from 8 s (12 atoms, 72 k-points) to 43 s (24 atoms, 60 k-points) on 16 vCPUs, summing to 3.9 min.", "r²SCAN+rVV10 relaxation, 6 runs (12 atoms): from 11 s (48 k-points, spin-polarised, 2 steps) to 69 s (5×5×5 k-mesh, spin-polarised, 10 steps) on 16 vCPUs (Intel Xeon), summing to 3.1 min.", "r²SCAN+rVV10 single point with band energies (12 atoms, 294 k-points, bands at 213 k-points, spin-polarised): 51 s on 16 vCPUs (AMD EPYC).", "Together these used 2.2 vCPU-hours."]}}